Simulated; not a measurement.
{"material": "amorphous SiO₂/largely crystalline HfO₂ with an oxide layer of 50% Ga and 50% In, at 10.9×10¹⁴ cations/cm²", "family": "thinner and thicker dipole layers between amorphous silica and largely crystalline hafnia", "design": {"dopant": "In", "codopant": "Ga", "share": 50, "cations": 12}, "added_cations_1e14_per_cm2": {"Ga": 5.44, "In": 5.44}, "method": "Learned potentials made this structure. NEP89 quenched the two films, and PET-MAD relaxed them, and then, with every mass set to 25 u, melted the middle of the stack at 5000 K, held it at 3200 K for 4.5 ps, cooled it to 1400 K in 9 ps and then to 100 K, and relaxed it. r²SCAN at 500 eV (PAW, Γ point, dipole correction) then relaxed it for up to 12 steps, towards 0.12 eV/Å. Atoms tagged 0 stayed where the potentials put them, and those tagged 2 moved as one body. The undoped stacks' and crystalline oxides' values were calculated beforehand in the DFT code, with the same PAW files. A threshold shift is the vacuum step of a blank, which is the same stack with a layer of HfO₂, less this stack's. The blank's layer has as many cations as this one. What HSE06 adds to the blank is taken from a blank with eight. No cell was tested for whether bonds still join the silica to the hafnia.", "check_against_measurements": "At this dose the method failed its check. With La, Al and Y, mean shifts from the blank were 0.37 V off, where predicting no shift gives 0.29, though the three came out in the measured order. From the stack with no layer, which wasn't the check's zero, they were 0.20 V off. The measured values were interpolated or scaled from other doses, and the other elements and quantities are unchecked at this one. No measured shift was compared for Ga. No measured shift was compared for In.", "limits": "There is no silicon channel, gate metal or fixed charge, and the layer was put at the interface by hand. The potentials have no explicit long-range electrostatics. PET-MAD's energies favour large dipoles more than r²SCAN's do, so it probably exaggerates differences between layers. The slab's free faces can set its gap. The melt's height is fixed by an assumed volume for each oxide, which the added thickness mostly repeats.", "note": "This is one small glass. Its step scatters from glass to glass by 0.6 to 1.2 V, depending on the layer, so only the mean of many is a prediction. A state's shares are as the DFT code divides it among the atoms, and another division would give other shares.", "zero_of_the_shifts": "The blank only adds HfO₂ to HfO₂, which should shift nothing, yet its vacuum step lies 0.41 ± 0.05 V from that of the stack with no layer, for an unknown cause. So the zero of these shifts is unsure by about that much, and those from the blank were mostly more negative than the measured ones. This layer's mean shift is negative from the blank and positive from the stack with no layer, so the calculation doesn't show which way it moves a threshold.", "threshold_shift_of_all_cells_V": {"mean": -0.045, "standard_error": 0.074, "cells": 126, "mean_from_the_stack_with_no_layer": 0.359}, "r2SCAN": {"vacuum_step_hafnia_less_silica_eV": -1.794, "slab_gap_eV": 3.088, "highest_filled_state_shares": {"O": 0.95, "Si": 0.02, "Hf": 0.0, "In": 0.02, "Ga": 0.0}, "lowest_empty_state_shares": {"O": 0.57, "Si": 0.03, "Hf": 0.03, "In": 0.25, "Ga": 0.11}, "threshold_shift_V": -0.08, "largest_force_left_eV_per_angstrom": 0.088, "dopants": {"Ga": {"effective_coordination_number": 4.16, "oxygen_bond_angstrom": 1.861, "share_of_its_oxygens_on_Si": 0.5, "share_of_its_oxygens_on_Hf": 0.3}, "In": {"effective_coordination_number": 4.93, "oxygen_bond_angstrom": 2.139, "share_of_its_oxygens_on_Si": 0.43, "share_of_its_oxygens_on_Hf": 0.46}}, "Si_O_Si_bridges": 37, "oxygens_on_one_Si": 22, "O_O_bonds": 0}, "structure_from_the_learned_potentials": {"cell_angstrom": [10.5, 10.5, 30.0], "elements": "O O O O Si O O Si O Si O Si O O O O O Si Si O O Si Si Si O Si O O O Si O O O Si Si O O O Si O Si O O Si O Si O O Si O O O O O Si O O O O O O Si O Si Si O O O Si O O Si O O Hf O O O O O Hf O Hf Hf O O O Hf Hf O Hf Hf O O Hf Hf O O O O O O O O O Hf O O Hf Hf O O O O O O O Hf O O O Hf Hf Hf O Hf Hf O O O Hf O O O Hf O O O Hf O Hf O Hf O O In O Ga Ga O O Ga O Ga In In O O O O Ga O In O O O In In O O O O Ga O", "tags": "111010101100111010101010011111110101000001110000000000011001110011110001112212122212112122222111111122121221212212112121112111222212211221112122111111111111111111111111111111", "positions_angstrom": [[0.704, 6.24, 8.984], [7.018, 8.097, 9.399], [7.68, 3.173, 17.323], [5.884, 2.443, 5.636], [2.306, 1.144, 16.992], [0.564, 1.267, 5.551], [4.63, 4.528, 13.873], [8.22, 1.629, 8.436], [8.749, 6.133, 9.611], [3.569, 6.02, 10.297], [4.979, 0.571, 7.402], [3.121, 4.092, 7.819], [7.5, 0.479, 16.911], [0.725, 8.788, 10.138], [10.172, 4.004, 10.098], [8.508, 2.124, 5.397], [9.064, 8.048, 12.317], [9.2, 8.319, 6.014], [1.339, 7.754, 9.079], [8.0, 7.351, 5.408], [5.547, 0.847, 10.015], [5.835, 0.018, 8.655], [6.999, 6.918, 15.846], [1.862, 1.843, 8.914], [3.276, 1.653, 5.768], [5.424, 7.619, 8.894], [8.541, 1.967, 9.981], [3.255, 4.883, 9.216], [0.51, 5.426, 16.878], [10.236, 7.072, 12.752], [0.688, 8.044, 16.292], [0.107, 6.089, 11.536], [7.012, 6.582, 7.685], [10.201, 5.592, 10.07], [3.934, 6.487, 6.306], [2.744, 7.427, 9.951], [9.583, 1.3, 7.633], [5.411, 6.386, 5.612], [4.66, 1.943, 6.586], [0.157, 7.94, 5.364], [6.974, 6.236, 6.083], [6.816, 8.037, 17.012], [3.155, 1.838, 9.876], [5.268, 4.284, 15.303], [1.915, 0.639, 7.822], [9.534, 1.0, 6.03], [1.792, 3.168, 7.951], [2.84, 7.321, 5.447], [8.152, 7.243, 8.645], [7.395, 0.229, 8.248], [2.162, 9.77, 5.561], [4.149, 7.168, 7.748], [7.429, 4.682, 5.765], [3.195, 5.057, 6.531], [1.643, 8.293, 5.944], [3.529, 10.23, 11.523], [5.099, 6.566, 10.095], [9.048, 9.944, 5.763], [7.467, 2.858, 7.678], [6.948, 7.82, 14.472], [4.594, 2.03, 12.139], [8.904, 0.072, 17.654], [4.41, 3.12, 7.675], [1.981, 0.748, 6.177], [4.174, 1.08, 10.898], [0.637, 1.653, 9.948], [4.986, 9.16, 8.855], [9.918, 2.391, 12.232], [7.337, 3.072, 6.07], [9.196, 7.953, 7.617], [1.437, 8.235, 7.541], [9.948, 2.496, 10.631], [6.119, 2.87, 15.064], [0.334, 8.872, 20.965], [2.198, 0.673, 24.208], [0.446, 7.072, 24.632], [3.963, 6.102, 20.757], [2.202, 9.92, 22.623], [9.203, 1.258, 18.811], [5.699, 9.927, 22.62], [9.197, 0.674, 24.206], [5.699, 7.4, 22.821], [9.175, 10.185, 20.593], [5.698, 0.677, 24.204], [0.42, 3.534, 20.956], [7.818, 1.075, 14.135], [5.698, 2.15, 22.814], [7.409, 2.434, 19.273], [7.449, 8.514, 23.104], [7.449, 4.632, 24.577], [5.698, 5.926, 24.209], [0.45, 3.26, 23.106], [3.95, 4.631, 24.58], [2.323, 3.48, 18.895], [9.203, 4.431, 16.747], [0.518, 2.353, 19.314], [5.199, 9.116, 18.818], [5.708, 3.634, 19.1], [9.298, 6.535, 18.739], [2.665, 6.166, 18.152], [0.448, 4.63, 24.577], [9.199, 7.395, 22.811], [3.796, 0.766, 20.46], [7.452, 7.074, 24.631], [7.374, 8.837, 20.84], [7.449, 3.264, 23.103], [2.198, 7.392, 22.818], [9.594, 3.841, 18.795], [3.947, 8.512, 23.108], [9.37, 5.137, 20.43], [7.449, 9.882, 24.579], [0.447, 9.879, 24.574], [7.612, 3.584, 20.88], [2.198, 2.143, 22.816], [10.069, 0.166, 16.633], [3.907, 8.778, 20.96], [3.946, 7.072, 24.636], [5.78, 5.068, 20.524], [9.2, 2.146, 22.816], [3.928, 7.733, 13.427], [4.019, 3.466, 20.983], [3.95, 7.469, 19.304], [3.948, 3.263, 23.105], [2.42, 4.493, 16.876], [7.585, 6.06, 20.642], [2.047, 9.981, 20.44], [2.198, 5.923, 24.209], [5.698, 4.678, 22.622], [3.948, 1.823, 24.632], [3.95, 9.881, 24.581], [4.146, 2.322, 19.236], [7.447, 1.824, 24.629], [9.196, 9.923, 22.621], [3.898, 1.287, 17.362], [5.686, 10.202, 20.517], [9.199, 4.672, 22.62], [0.448, 1.821, 24.635], [0.726, 6.064, 20.144], [0.746, 7.074, 18.326], [5.858, 1.128, 18.955], [9.198, 5.926, 24.203], [0.435, 0.87, 20.686], [0.449, 8.509, 23.103], [2.201, 4.672, 22.624], [1.602, 2.599, 16.644], [8.205, 9.458, 13.414], [8.871, 9.308, 18.673], [5.358, 8.714, 13.844], [9.607, 1.705, 13.843], [3.121, 5.602, 11.757], [5.179, 10.184, 15.058], [0.908, 6.653, 15.104], [9.313, 2.942, 15.284], [0.607, 9.736, 15.455], [5.704, 1.202, 13.554], [7.463, 7.566, 19.008], [8.318, 6.026, 16.165], [6.299, 9.806, 12.692], [10.195, 10.404, 13.959], [5.659, 6.454, 18.984], [3.578, 5.927, 13.479], [1.721, 0.807, 18.542], [5.478, 10.186, 17.066], [4.24, 3.972, 16.526], [9.998, 6.18, 14.096], [7.499, 0.865, 20.732], [2.328, 4.83, 20.576], [2.2, 8.771, 11.667], [2.417, 5.627, 15.045], [5.904, 5.719, 15.762], [2.097, 8.532, 18.985], [2.177, 0.047, 15.842], [7.631, 2.076, 15.789], [1.12, 7.888, 13.242]]}, "structure_after_r2SCAN": {"cell_angstrom": [10.5, 10.5, 30.0], "elements": "O O O O Si O O Si O Si O Si O O O O O Si Si O O Si Si Si O Si O O O Si O O O Si Si O O O Si O Si O O Si O Si O O Si O O O O O Si O O O O O O Si O Si Si O O O Si O O Si O O Hf O O O O O Hf O Hf Hf O O O Hf Hf O Hf Hf O O Hf Hf O O O O O O O O O Hf O O Hf Hf O O O O O O O Hf O O O Hf Hf Hf O Hf Hf O O O Hf O O O Hf O O O Hf O Hf O Hf O O In O Ga Ga O O Ga O Ga In In O O O O Ga O In O O O In In O O O O Ga O", "tags": "111010101100111010101010011111110101000001110000000000011001110011110001112212122212112122222111111122121221212212112121112111222212211221112122111111111111111111111111111111", "positions_angstrom": [[0.723, 6.361, 9.094], [7.024, 8.114, 9.383], [7.921, 3.946, 16.922], [5.884, 2.443, 5.636], [2.414, 1.808, 16.719], [0.564, 1.267, 5.551], [4.819, 4.996, 13.762], [8.22, 1.629, 8.436], [8.74, 6.166, 9.641], [3.57, 6.076, 10.239], [4.979, 0.571, 7.402], [3.121, 4.092, 7.819], [7.572, 1.167, 16.697], [0.831, 8.92, 10.166], [10.21, 4.043, 9.814], [8.508, 2.124, 5.397], [9.056, 7.996, 12.478], [9.2, 8.319, 6.014], [1.379, 7.853, 9.099], [8.0, 7.351, 5.408], [5.568, 0.918, 9.97], [5.835, 0.018, 8.655], [7.023, 7.485, 15.648], [1.862, 1.843, 8.914], [3.276, 1.653, 5.768], [5.436, 7.624, 8.875], [8.55, 2.004, 9.969], [3.227, 4.909, 9.207], [0.696, 6.107, 16.738], [10.251, 7.006, 12.778], [0.852, 8.663, 16.029], [-0.023, 5.937, 11.61], [7.012, 6.582, 7.685], [10.191, 5.612, 10.064], [3.934, 6.487, 6.306], [2.819, 7.53, 9.899], [9.583, 1.3, 7.633], [5.411, 6.386, 5.612], [4.66, 1.943, 6.586], [0.157, 7.94, 5.364], [6.974, 6.236, 6.083], [6.886, 8.718, 16.706], [3.156, 1.88, 9.852], [5.411, 4.759, 15.216], [1.915, 0.639, 7.822], [9.534, 1.0, 6.03], [1.792, 3.168, 7.951], [2.84, 7.321, 5.447], [8.152, 7.243, 8.645], [7.395, 0.229, 8.248], [2.162, 9.77, 5.561], [4.149, 7.168, 7.748], [7.429, 4.682, 5.765], [3.195, 5.057, 6.531], [1.643, 8.293, 5.944], [3.65, 10.464, 11.667], [5.121, 6.557, 10.067], [9.048, 9.944, 5.763], [7.467, 2.858, 7.678], [6.866, 8.253, 14.21], [4.688, 2.36, 11.964], [9.022, 0.795, 17.349], [4.41, 3.12, 7.675], [1.981, 0.748, 6.177], [4.244, 1.256, 10.869], [0.636, 1.65, 9.933], [4.981, 9.168, 8.9], [10.0, 2.75, 12.08], [7.337, 3.072, 6.07], [9.196, 7.953, 7.617], [1.437, 8.235, 7.541], [9.975, 2.603, 10.5], [6.198, 3.324, 14.92], [0.526, 9.687, 20.632], [2.384, 1.52, 23.883], [0.632, 7.918, 24.307], [4.158, 6.93, 20.513], [2.388, 10.767, 22.299], [9.392, 2.007, 18.429], [5.885, 10.774, 22.295], [9.384, 1.521, 23.881], [5.885, 8.247, 22.496], [9.369, 10.998, 20.272], [5.884, 1.524, 23.879], [0.584, 4.335, 20.631], [7.922, 1.492, 13.981], [5.884, 2.997, 22.489], [7.644, 3.282, 18.919], [7.636, 9.361, 22.779], [7.635, 5.478, 24.252], [5.884, 6.773, 23.884], [0.636, 4.106, 22.781], [4.136, 5.478, 24.256], [2.493, 4.183, 18.646], [9.458, 5.124, 16.187], [0.662, 3.146, 18.986], [5.414, 9.908, 18.544], [5.962, 4.474, 18.744], [9.495, 7.387, 18.534], [2.868, 6.86, 17.961], [0.635, 5.476, 24.252], [9.385, 8.242, 22.486], [3.963, 1.604, 20.071], [7.638, 7.921, 24.306], [7.543, 9.67, 20.539], [7.636, 4.11, 22.778], [2.385, 8.239, 22.493], [9.719, 4.602, 18.461], [4.134, 9.359, 22.783], [9.53, 5.919, 20.105], [7.635, 10.728, 24.254], [0.633, 10.726, 24.25], [7.814, 4.404, 20.56], [2.385, 2.989, 22.491], [10.082, 0.839, 16.208], [4.086, 9.625, 20.653], [4.133, 7.919, 24.311], [5.966, 5.867, 20.209], [9.386, 2.992, 22.491], [3.977, 8.117, 13.059], [4.263, 4.292, 20.619], [4.133, 8.268, 19.054], [4.134, 4.11, 22.781], [2.589, 5.172, 16.72], [7.749, 6.873, 20.346], [2.228, 10.807, 20.097], [2.384, 6.77, 23.884], [5.884, 5.525, 22.297], [4.134, 2.669, 24.307], [4.136, 10.728, 24.256], [4.401, 3.145, 18.829], [7.634, 2.671, 24.304], [9.382, 10.77, 22.296], [4.013, 1.862, 17.083], [5.873, 11.064, 20.195], [9.386, 5.519, 22.295], [0.635, 2.668, 24.31], [0.918, 6.827, 19.899], [0.923, 7.815, 18.118], [6.066, 1.98, 18.66], [9.384, 6.772, 23.878], [0.594, 1.696, 20.386], [0.636, 9.356, 22.778], [2.387, 5.518, 22.3], [1.716, 3.293, 16.435], [8.326, 9.711, 13.212], [9.041, 10.053, 18.374], [5.369, 9.214, 13.464], [9.698, 2.037, 13.656], [3.083, 5.741, 11.713], [5.163, 10.646, 14.716], [1.144, 7.22, 14.933], [9.476, 3.424, 14.934], [0.712, 10.322, 15.217], [5.904, 1.661, 13.35], [7.628, 8.364, 18.729], [8.423, 6.736, 15.969], [6.508, 10.235, 12.426], [10.266, 10.703, 13.653], [5.823, 7.25, 18.69], [3.699, 6.296, 13.308], [1.779, 1.475, 18.23], [5.598, 10.781, 16.694], [4.388, 4.453, 16.46], [10.252, 6.179, 14.226], [7.722, 1.705, 20.39], [2.542, 5.62, 20.255], [2.373, 8.909, 11.612], [2.679, 6.226, 14.93], [6.017, 6.204, 15.686], [2.294, 9.294, 18.68], [2.226, 0.745, 15.539], [7.807, 2.689, 15.532], [1.147, 7.903, 13.101]]}, "run_times": ["melt and quench of 2 cells with the learned potential PET-MAD, 64 runs (174 atoms): 2,272 to 5,808 s each on 4 vCPUs (AMD EPYC, Intel Xeon).", "r²SCAN relaxation, 127 runs (174 atoms): 98 to 1,355 s each on 16 vCPUs (AMD EPYC, Intel Xeon).", "HSE06 single point, 4 runs (174 atoms): 565 to 763 s each on 16 vCPUs (AMD EPYC)."]}